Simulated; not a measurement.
{"formula": "Ta3W5", "space_group": "P4/mmm", "property": "electric field gradients and quadrupole couplings", "method": {"name": "r²SCAN", "program": "dft", "known_error": "In our tests on 74 crystals, 83 quadrupole couplings of various elements lay typically 10% from the measured ones, and within 25% four times in five, though small ones can be far off."}, "notes": ["Spin–orbit coupling is left out, which can move the gradients at and beside Ta and W. In our tests it moved some heavy elements' by next to nothing, and Bi's in Bi₂Se₃ by over half."], "caution": "Some of these results are doubtful; see the notes after them.", "structure": {"cell": {"a": 3.205, "c": 12.91}, "sites": [["Ta", "1a", 0, 0, 0], ["Ta", "2h", 0.5, 0.5, 0.3752], ["W", "1b", 0, 0, 0.5], ["W", "2g", 0, 0, 0.2457], ["W", "2h", 0.5, 0.5, 0.1279]], "relaxed_in": "r²SCAN", "starting_structure": "a guess, made by putting other elements into another crystal's structure, and relaxing or resizing it with learned potentials"}, "values": {"sites": null}, "ground_state": {"method": "r²SCAN", "program": "dft", "energy_above_hull_meV_per_atom": 0, "magnetic_order": "none"}, "notes_on_the_results": {"notes": ["The gradients are for atoms at rest. Vzz is the tensor's principal value of largest size, in 10²¹ V/m², and η its asymmetry. C_Q is the size of eQVzz/h, for ¹⁸¹Ta, which has spin 7/2 and Q = +3170 mb (Stone, IAEA, INDC(NDS)-0833, 2021). A site's number counts its element's sites in the structure's order. None is given as a value, since a gradient at Ta didn't settle.", "The gradient at Ta1 didn't settle, since its Vzz of about +0.78 changes by 0.22 on a coarser mesh of k-points.", "The gradient at Ta2 didn't settle, since its Vzz of about −0.31 changes by 0.12 on a coarser mesh of k-points.", "Vzz at other sites: W1 +5.93, W2 −2.14, W3 +0.58. Vzz at W3 is unsure, since it changes much with the k-points.", "At another element's site that isn't called unsure, a coarser mesh of k-points may change the gradient by up to a quarter, or by 0.04 × 10²¹ V/m² where it is small."]}, "run_times": {"this_property": ["r²SCAN single point with electric field gradients (8 atoms, 3,240 k-points): 12 s on 16 vCPUs (AMD EPYC).", "r²SCAN single point with electric field gradients (8 atoms, 1,452 k-points): 25 s on 4 vCPUs (AMD EPYC).", "Together these used 4.9 vCPU-minutes."]}}